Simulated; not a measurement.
{"film": "amorphous In–Ga–Zn oxide (In:Ga:Zn = 1:3:6)", "defect": "one added H", "series": "Added H atoms in amorphous In–Ga–Zn oxide (In:Ga:Zn = 1:3:6), from site to site", "method": "Plane-wave PAW DFT in our DFT code, at the one k-point (¼, ¼, ¼) and at the film's own fixed lattice. r²SCAN found the structures, with the middle of a smooth cutoff at 330 eV in the searches and then at 540 eV. HSE06, DD-PBE0 and HISS are single points at those structures, at 510 eV. DD-PBE0 has 1/ε∞ = 0.288 of exact exchange, by the film's calculated ε∞, and HISS is a double range-separated hybrid. An even number of electrons was relaxed without spin, and then tested for a lower magnetic state in r²SCAN, but in the hybrids only at saddles with a narrow gap. \"HSE06, relaxed\" is no single point, but has each structure converged again in HSE06. At each charge DFT relaxed starting structures about the site, and for a full shell that stayed there a learned potential proposed more. The lowest form at the site was taken, which needn't be the lowest in the cell. Where hops were searched, it then settled, step by step, into any lower minimum that it reaches with its electrons kept, either over less than 0.2 eV or, if that minimum is no hop away, by a way no higher than its lowest hop. Values are for the settled form unless they say otherwise. H was searched throughout one sphere, of radius 3.5 Å about an O, so its forms lie at different places. At +1 it's a hydroxyl. At −1 it was searched as H⁻ on metal, and separately as a hydroxyl beside two electrons that metals trap within 4.2 Å of the H, and a level takes the lower of those in each method unless it says otherwise. That second search mostly began by drawing two metals together as the O between them made way. It had no learned potential, hops or settling, so how fast its form arises is unknown, and charge 0 wasn't started from it. A hop moves an O or H by over 1.5 Å to another site, or changes what an H is bonded to. It keeps any trapped electrons at every minimum and saddle on its way, and in r²SCAN has a barrier back of at least 0.15 eV. Its barrier is r²SCAN's highest saddle over the start, with no zero-point energy or correction for images. Where it has several, those within 0.1 eV of that one were tested too, and some lower ones, as where its prefactor is large. Its rate adds the waiting time over any of them that lengthens the wait by a quarter or more in some method. An untested one may still be the slowest. A rate is along that one way, and counts no time in any minimum but the start. A hop's end may fall further. A single hop may be undone, so these aren't the activation energies of diffusion. Climbing-image nudged elastic bands (NEBs) ran towards the likeliest neighbouring minima. A saddle was sought at each hump, and any that converged was relaxed down both sides, until saddles, or NEBs with no hump, joined the two ends, or a few rounds had run. The lowest hops found are given, with each sort of end in turn. Rates are from harmonic transition-state theory with quantum modes and no thermal expansion, times Skodje and Truhlar's tunnelling factor for a parabolic barrier. A prefactor is one saddle's rate divided by exp(−barrier/kT), so it includes the zero-point energy, which the barrier leaves out. Every method's rate has r²SCAN's prefactor, in which any other mode within 15 cm⁻¹ of zero counts as 15. The modes are the whole cell's, at the lower cutoff. Structures and charges are r²SCAN's. In, Ga and Zn count as bonded to O within 2.65, 2.35 and 2.5 Å, and to H within 2.45, 2.2 and 2.25. A bond to O is broken or made if it passes that by 0.15 Å on both sides. Coordinates are in Å from the O, the vacant site, the H or the middle of two H.", "film's_making": "The film is modelled by 8 cubic, periodic and stoichiometric cells of 154 atoms, with no surface and no hydrogen of their own. A learned potential cooled each from a melt, at 10 K/ps from 1,900 to 700 K, at no pressure. r²SCAN relaxed the cells to zero pressure, though a cube keeps a shear stress of about 1 GPa, and aged them: it put a vacancy (neutral, and +2) or a proton at each O, or a hydride beside each metal atom, relaxed, undid that and relaxed again, and kept any form that was over 0.04 eV lower with no O–O or metal–metal bond. A wider search can still find lower ones. A sputtered or ALD film isn't made so, and its structure may differ.", "known_errors": "At 34 sites r²SCAN's search was repeated with twice the effort and another seed. Of their 50 lowest barriers, 37 stayed within 0.05 eV. The rest moved by a median of 24%, and three several-fold, mostly as the defect began in another form. At the full cutoff and with opposite finite differences, 12 hops' r²SCAN prefactors moved by 0.08 of a decade (root mean square; 20%), but the harmonic approximation itself wasn't tested. Converged again in cells eight times as large, in r²SCAN at the lower cutoff, 61 barriers moved by 0.10 eV (root mean square; 12% of their mean), and most where the defect rearranges the film widely. Nine more had saddles whose filled level lay over r²SCAN's conduction edge or within 0.3 eV of it, and at least four of those ionised. Even with their electrons kept at the defect, the nine fell by 25% on average (17% in HSE06 at those structures), and two by over 75%. At the same structures, 31 r²SCAN barriers differed in VASP by 0.05 eV (root mean square; 6%). Against the RPA at the same structures, 36 barriers of defects with H were on average 12% lower in r²SCAN, and 7 to 8% in HSE06 and DD-PBE0, while HISS's scattered by 12%. For 24 of bare vacancies, the root mean square difference was 5% in HSE06 and DD-PBE0, 10% in r²SCAN and 14% in HISS. ", "lab_check": "We found no measurement of single hops in a film, or of H⁻'s, so only H⁺'s long-range diffusion was tested. For H⁺ in crystalline In₂O₃, HSE06's diffusivity at 450 °C was 6 times the measured one, within our bar of 30 times, but its activation energy was 44% (0.21 eV) too high, which misses our bar of 25%. In amorphous InGaZnO₄, HSE06's diffusivity (a geometric mean of eight cells) was off from four measured ones by a factor of 12 (from the logarithms' root mean square), within the bar of 30, being about 12 times too low at 100 °C and 19 times too high at 400. Its activation energy was 54% (0.44 eV) over the slope through those four, which misses the bar of 25%, and the other methods' were 46 to 68% over. The search was widened after the first comparison, in which HSE06 had a factor of 14 and 61%. The four are from one study, by way of a later paper's figure, of films rich in H whose ratio we took to be 1:1:1, and don't lie on one line: deuterium's slope up to 200 °C is 0.89 eV, and H's from 300 °C is 1.29. In crystalline ZnO, where we set no bar as measured slopes disagree, HSE06's diffusivity at 300 °C was about 85 times two measured ones, which traps may lower. Models of films' anneals and transistors' drift that were built on like calculations have missed their tests against measurements.", "cell": {"atoms": "In7 Ga21 Zn42 O84", "side_Å": 12.47, "film's_density_g/cm³": 5.44}, "site": "cell 4, site 107, an O that was chosen at random, apart from its cell's others, but its defect then led to a lower form of the cell, in which it needn't be a typical one", "charges": [{"charge": "+1", "start": {"hydrogen_is": "a hydroxyl", "hydrogen": [{"nearest_O_Å": 0.97, "next_O_Å": 2.22, "between_those_O_Å": 3.13, "nearest_O's_metals": "Zn at 1.97 Å (4 O), In at 2.15 Å (5 O)", "Bader_charge_e": 0.57}]}, "search": "15 relaxations at neighbouring places, 44 NEBs and 58 saddles", "hops": [{"hop": "the proton moves to another O", "saddles_on_the_way": 2, "H_moves_Å": [3.77], "film's_change": {"furthest_move": "O by 1.06 Å", "move_over_0.5_Å": "1 O and 1 Zn", "bonds_broken": "1 Zn–O", "bonds_made": "1 Zn–O"}, "saddle": {"its_unstable_mode_moves_most": "H", "hydrogen": [{"nearest_O_Å": 1.182, "next_O_Å": 1.26, "between_those_O_Å": 2.35, "nearest_O's_metals": "Zn at 1.88 Å (4 O), Zn at 1.97 Å (4 O), In at 2.22 Å (5 O)", "Bader_charge_e": 0.61}], "atoms_within_3.5_Å_of_the_moving_H_xyz": "H 0.00 0.00 0.00; O -0.78 -0.84 -0.26; O 1.11 0.55 -0.26; In 0.23 -0.23 -2.14; Zn 1.98 -0.48 1.30; Zn -0.22 -2.37 0.84; Zn -2.66 -0.84 -0.37; O 0.81 -1.60 2.36; O -0.81 1.63 -2.36; Zn 2.21 2.13 0.16; O 1.41 -1.95 -2.20", "imaginary_wavenumber_cm⁻¹": 920}, "end": {"hydrogen_is": "a hydroxyl", "hydrogen": [{"nearest_O_Å": 0.973, "next_O_Å": 2.15, "between_those_O_Å": 2.67, "nearest_O's_metals": "Zn at 1.92 Å (5 O), Zn at 2.04 Å (4 O), In at 2.29 Å (5 O)", "Bader_charge_e": 0.6}]}, "end_over_the_start_eV": {"r²SCAN": 0.27, "HSE06": 0.19, "DD-PBE0": 0.18, "HISS": 0.17, "HSE06, relaxed": 0.2}, "barrier_eV": {"r²SCAN": 0.51, "HSE06": 0.47, "DD-PBE0": 0.49, "HISS": 0.53, "HSE06, relaxed": 0.47}, "barrier's_range_across_methods": {"eV": 0.06, "percent_of_their_mean": 13}, "zero-point_change_eV": -0.1, "rates": {"100 °C": {"prefactor_THz": 89.0, "log10_of_the_rate_per_second": {"r²SCAN": 7.1, "HSE06": 7.6, "DD-PBE0": 7.4, "HISS": 6.8, "HSE06, relaxed": 7.6}, "range_in_decades": 0.9, "H's_rate_over_D's": 4.6}, "250 °C": {"prefactor_THz": 27.0, "log10_of_the_rate_per_second": {"r²SCAN": 8.5, "HSE06": 8.9, "DD-PBE0": 8.7, "HISS": 8.3, "HSE06, relaxed": 8.9}, "range_in_decades": 0.6, "H's_rate_over_D's": 3.0}, "400 °C": {"prefactor_THz": 15.0, "log10_of_the_rate_per_second": {"r²SCAN": 9.4, "HSE06": 9.7, "DD-PBE0": 9.5, "HISS": 9.2, "HSE06, relaxed": 9.6}, "range_in_decades": 0.5, "H's_rate_over_D's": 2.4}}}, {"hop": "the proton moves to another O", "saddles_on_the_way": 1, "H_moves_Å": [1.58], "film's_change": {"furthest_move": "O by 1.03 Å", "move_over_0.5_Å": "5 O and 2 Zn", "bonds_broken": "3 Zn–O", "bonds_made": "2 Zn–O"}, "saddle": {"its_unstable_mode_moves_most": "H", "hydrogen": [{"nearest_O_Å": 1.228, "next_O_Å": 1.25, "between_those_O_Å": 2.4, "nearest_O's_metals": "Ga at 1.88 Å (5 O), Zn at 1.93 Å (4 O), In at 2.37 Å (5 O)", "Bader_charge_e": 0.61}], "atoms_within_3.5_Å_of_the_moving_H_xyz": "H 0.00 0.00 0.00; O -0.16 -1.05 -0.62; O -0.43 0.96 0.67; In -1.99 0.46 -0.66; Zn 0.55 -2.22 0.74; O 1.40 -0.92 1.90; Zn -0.20 0.13 2.62; Ga -0.47 -1.47 -2.42; O -1.18 0.40 -2.61; O 1.96 0.88 -2.05; Zn 0.24 2.67 1.43; Zn 2.41 0.79 1.68; O -3.04 -0.84 0.56; Zn 0.45 1.32 -3.13; O 1.02 1.64 2.91", "imaginary_wavenumber_cm⁻¹": 1148}, "end": {"hydrogen_is": "a hydroxyl", "hydrogen": [{"nearest_O_Å": 0.996, "next_O_Å": 1.82, "between_those_O_Å": 2.78, "nearest_O's_metals": "Ga at 1.93 Å (5 O), Zn at 1.99 Å (4 O), In at 2.42 Å (5 O)", "Bader_charge_e": 0.62}]}, "end_over_the_start_eV": {"r²SCAN": 0.07, "HSE06": -0.01, "DD-PBE0": -0.02, "HISS": -0.09, "HSE06, relaxed": 0.0}, "barrier_eV": {"r²SCAN": 0.74, "HSE06": 0.69, "DD-PBE0": 0.68, "HISS": 0.63, "HSE06, relaxed": 0.67}, "barrier's_range_across_methods": {"eV": 0.1, "percent_of_their_mean": 15}, "zero-point_change_eV": -0.07, "rates": {"100 °C": {"prefactor_THz": 50.0, "log10_of_the_rate_per_second": {"r²SCAN": 3.8, "HSE06": 4.4, "DD-PBE0": 4.5, "HISS": 5.1, "HSE06, relaxed": 4.6}, "range_in_decades": 1.4, "H's_rate_over_D's": 6.1}, "250 °C": {"prefactor_THz": 14.0, "log10_of_the_rate_per_second": {"r²SCAN": 6.1, "HSE06": 6.5, "DD-PBE0": 6.6, "HISS": 7.0, "HSE06, relaxed": 6.7}, "range_in_decades": 1.0, "H's_rate_over_D's": 3.4}, "400 °C": {"prefactor_THz": 7.4, "log10_of_the_rate_per_second": {"r²SCAN": 7.4, "HSE06": 7.7, "DD-PBE0": 7.8, "HISS": 8.1, "HSE06, relaxed": 7.8}, "range_in_decades": 0.8, "H's_rate_over_D's": 2.6}}}, {"hop": "the proton moves to another O", "saddles_on_the_way": 2, "H_moves_Å": [3.78], "film's_change": {"furthest_move": "O by 1.28 Å", "move_over_0.5_Å": "6 O, 3 Zn and 1 Ga", "bonds_broken": "1 In–O, 1 Ga–O and 3 Zn–O", "bonds_made": "1 In–O and 2 Zn–O"}, "saddle": {"its_unstable_mode_moves_most": "H", "hydrogen": [{"nearest_O_Å": 1.18, "next_O_Å": 1.33, "between_those_O_Å": 2.5, "nearest_O's_metals": "Zn at 1.93 Å (4 O), Zn at 2.03 Å (4 O), Zn at 2.04 Å (4 O)", "Bader_charge_e": 0.62}], "atoms_within_3.5_Å_of_the_moving_H_xyz": "H 0.00 0.00 0.00; O -0.01 -0.82 0.85; O 0.26 0.82 -1.01; Zn 1.88 -0.65 1.17; Zn -0.81 -2.36 -0.20; Zn 1.75 1.98 -0.55; O -1.48 -1.46 -1.81; In -0.12 -0.16 -2.81; Zn -0.76 -0.64 2.74; O 2.77 1.03 0.79; O 2.97 -1.53 -0.37; Zn -0.54 2.77 -2.06", "imaginary_wavenumber_cm⁻¹": 919}, "end": {"hydrogen_is": "a hydroxyl", "hydrogen": [{"nearest_O_Å": 0.981, "next_O_Å": 2.24, "between_those_O_Å": 3.1, "nearest_O's_metals": "Zn at 1.96 Å (4 O), Zn at 2.10 Å (4 O), Zn at 2.11 Å (4 O)", "Bader_charge_e": 0.61}]}, "end_over_the_start_eV": {"r²SCAN": 0.64, "HSE06": 0.53, "DD-PBE0": 0.52, "HISS": 0.46, "HSE06, relaxed": 0.54}, "barrier_eV": {"r²SCAN": 0.87, "HSE06": 0.78, "DD-PBE0": 0.8, "HISS": 0.81, "HSE06, relaxed": 0.78}, "barrier's_range_across_methods": {"eV": 0.09, "percent_of_their_mean": 11}, "zero-point_change_eV": -0.08, "rates": {"100 °C": {"prefactor_THz": 220.0, "log10_of_the_rate_per_second": {"r²SCAN": 2.5, "HSE06": 3.8, "DD-PBE0": 3.5, "HISS": 3.4, "HSE06, relaxed": 3.8}, "range_in_decades": 1.2, "H's_rate_over_D's": 4.8}, "250 °C": {"prefactor_THz": 71.0, "log10_of_the_rate_per_second": {"r²SCAN": 5.4, "HSE06": 6.3, "DD-PBE0": 6.1, "HISS": 6.1, "HSE06, relaxed": 6.3}, "range_in_decades": 0.9, "H's_rate_over_D's": 3.1}, "400 °C": {"prefactor_THz": 39.0, "log10_of_the_rate_per_second": {"r²SCAN": 7.1, "HSE06": 7.7, "DD-PBE0": 7.6, "HISS": 7.5, "HSE06, relaxed": 7.7}, "range_in_decades": 0.7, "H's_rate_over_D's": 2.4}}}]}, {"charge": "−1", "start": {"hydrogen_is": "H on metal", "hydrogen": [{"nearest_O_Å": 2.538, "its_metals": "Zn at 1.67 Å (3 O), In at 1.91 Å (5 O)", "Bader_charge_e": -0.43}]}, "search": "22 relaxations at neighbouring places, 18 NEBs and 22 saddles", "hops": [{"hop": "from H on metal to a hydroxyl", "saddles_on_the_way": 1, "H_moves_Å": [1.19], "film's_change": {"furthest_move": "O by 0.64 Å", "move_over_0.5_Å": "1 O", "bonds_broken": "1 Zn–O", "bonds_made": "1 Zn–O"}, "saddle": {"its_unstable_mode_moves_most": "H", "hydrogen": [{"nearest_O_Å": 1.307, "next_O_Å": 2.88, "between_those_O_Å": 3.07, "nearest_O's_metals": "Ga at 1.91 Å (4 O), Zn at 1.98 Å (4 O), Zn at 2.03 Å (4 O)", "its_metals": "Zn at 1.89 Å (3 O), In at 2.30 Å (5 O)", "Bader_charge_e": 0.07}], "atoms_within_3.5_Å_of_the_moving_H_xyz": "H 0.00 0.00 0.00; O 0.52 -0.61 -1.03; Zn -1.73 -0.18 0.75; In 0.26 1.85 1.35; Zn 1.47 1.06 -1.66; Ga -1.01 -1.40 -1.86; Zn 2.01 -1.85 -0.67; O -2.44 -1.35 -0.71; O 1.46 -1.39 2.08; O 1.52 2.55 -0.32; Zn -0.05 -0.74 3.06; O -2.22 1.71 -1.59; O -1.77 -1.46 2.31", "imaginary_wavenumber_cm⁻¹": 1238}, "end": {"hydrogen_is": "a hydroxyl", "hydrogen": [{"nearest_O_Å": 1.01, "next_O_Å": 2.88, "between_those_O_Å": 3.38, "nearest_O's_metals": "Ga at 1.91 Å (4 O), Zn at 2.06 Å (5 O), Zn at 2.13 Å (4 O)", "Bader_charge_e": 0.49}], "trapped_electrons": {"of_the_highest_filled_level": "In with 4 O has 17% (and gains 0.60 e), Zn with 3 O has 13% (and gains 0.34 e)", "closest_of_those_metals": "In–Zn at 2.81 Å, against 3.97 in the perfect film"}}, "end_over_the_start_eV": {"r²SCAN": 0.77, "HSE06": 0.76, "DD-PBE0": 0.82, "HISS": 1.04, "HSE06, relaxed": 0.76}, "barrier_eV": {"r²SCAN": 1.03, "HSE06": 1.08, "DD-PBE0": 1.15, "HISS": 1.38, "HSE06, relaxed": 1.08}, "barrier's_range_across_methods": {"eV": 0.36, "percent_of_their_mean": 31}, "zero-point_change_eV": -0.11, "rates": {"100 °C": {"prefactor_THz": 700.0, "log10_of_the_rate_per_second": {"r²SCAN": 1.0, "HSE06": 0.3, "DD-PBE0": -0.6, "HISS": -3.8, "HSE06, relaxed": 0.3}, "range_in_decades": 4.8, "H's_rate_over_D's": 3.0}, "250 °C": {"prefactor_THz": 250.0, "log10_of_the_rate_per_second": {"r²SCAN": 4.5, "HSE06": 4.0, "DD-PBE0": 3.3, "HISS": 1.1, "HSE06, relaxed": 4.0}, "range_in_decades": 3.4, "H's_rate_over_D's": 2.1}, "400 °C": {"prefactor_THz": 160.0, "log10_of_the_rate_per_second": {"r²SCAN": 6.5, "HSE06": 6.1, "DD-PBE0": 5.6, "HISS": 3.9, "HSE06, relaxed": 6.1}, "range_in_decades": 2.7, "H's_rate_over_D's": 1.8}}, "notes": ["At the end, in r²SCAN, the highest filled level lies over the conduction edge or within 0.3 eV of it, so in a larger cell the band may take its electrons."]}, {"hop": "H moves among the metals", "saddles_on_the_way": 1, "H_moves_Å": [4.38], "film's_change": {"furthest_move": "Zn by 1.05 Å", "move_over_0.5_Å": "1 Zn and 1 O", "bonds_broken": "1 Zn–O"}, "saddle": {"its_unstable_mode_moves_most": "H", "hydrogen": [{"nearest_O_Å": 2.475, "its_metals": "Zn at 1.61 Å (3 O)", "Bader_charge_e": -0.41}], "atoms_within_3.5_Å_of_the_moving_H_xyz": "H 0.00 0.00 0.00; Zn 1.32 -0.44 0.80; Ga 0.15 -1.90 -1.39; O -0.38 -0.46 -2.40; O -2.43 0.39 0.44; O 1.82 -1.72 -0.60; Zn 1.26 2.25 0.40; O 1.05 1.05 2.14; Ga -1.92 2.10 -0.21; O -1.15 -2.63 -0.33; O 2.05 1.75 -1.28; Zn 1.13 0.79 -2.65; O -0.95 -0.87 2.75; Zn -0.77 -2.60 1.57; O -0.50 3.09 0.31; Ga -2.35 0.27 2.33", "imaginary_wavenumber_cm⁻¹": 153}, "end": {"hydrogen_is": "H on metal", "hydrogen": [{"nearest_O_Å": 2.446, "its_metals": "Zn at 1.63 Å (3 O), Zn at 1.68 Å (3 O)", "Bader_charge_e": -0.43}]}, "end_over_the_start_eV": {"r²SCAN": 1.28, "HSE06": 1.32, "DD-PBE0": 1.32, "HISS": 1.32, "HSE06, relaxed": 1.31}, "barrier_eV": {"r²SCAN": 1.64, "HSE06": 1.72, "DD-PBE0": 1.75, "HISS": 1.85, "HSE06, relaxed": 1.72}, "barrier's_range_across_methods": {"eV": 0.22, "percent_of_their_mean": 13}, "zero-point_change_eV": -0.03, "rates": {"100 °C": {"prefactor_THz": 14.0, "log10_of_the_rate_per_second": {"r²SCAN": -9.0, "HSE06": -10.1, "DD-PBE0": -10.5, "HISS": -11.9, "HSE06, relaxed": -10.1}, "range_in_decades": 2.9, "H's_rate_over_D's": 1.2}, "250 °C": {"prefactor_THz": 13.0, "log10_of_the_rate_per_second": {"r²SCAN": -2.7, "HSE06": -3.5, "DD-PBE0": -3.8, "HISS": -4.8, "HSE06, relaxed": -3.5}, "range_in_decades": 2.1, "H's_rate_over_D's": 1.2}, "400 °C": {"prefactor_THz": 12.0, "log10_of_the_rate_per_second": {"r²SCAN": 0.8, "HSE06": 0.2, "DD-PBE0": 0.0, "HISS": -0.8, "HSE06, relaxed": 0.2}, "range_in_decades": 1.6, "H's_rate_over_D's": 1.2}}}]}], "note_on_the_runs": "A run of rough relaxations has up to four, with the time of all and the steps of the longest.", "run_times": ["rough r²SCAN relaxations of a search, in our DFT code, 27 runs (155 atoms): 79 to 580 s each on 8 vCPUs (AMD EPYC).", "rough r²SCAN bands, with their saddles and descents, in our DFT code, 119 runs (155 atoms): 89 to 2,616 s each on 8 vCPUs (AMD EPYC, Intel Xeon).", "r²SCAN saddle search and single point, in our DFT code, 5 runs (155 atoms): 212 to 295 s each on 8 vCPUs (AMD EPYC).", "single points in HSE06, DD-PBE0, HISS, with the search for lower states, in our DFT code, 10 runs (155 atoms): 34 to 51 s each on one H200.", "HSE06 saddle search and single point, in our DFT code, 5 runs (155 atoms): 23 to 61 s each on one H200.", "r²SCAN relaxation and single point, in our DFT code, 5 runs (155 atoms): 145 to 287 s each on 8 vCPUs (AMD EPYC, Intel Xeon).", "HSE06 relaxation and single point, in our DFT code, 5 runs (155 atoms): 19 to 27 s each on one H200.", "the whole cell's rough r²SCAN force constants, by finite differences, in our DFT code, 7 runs (155 atoms): 136 to 167 s each on one H200.", "the whole cell's rough r²SCAN force constants, by finite differences, in our DFT code (155 atoms): 181 s on one H100.", "single points in r²SCAN, HSE06, DD-PBE0, HISS, with the search for lower states, in our DFT code, 2 runs (155 atoms): 40 to 45 s each on one H100."]}